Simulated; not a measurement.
{"formula": "URhSb", "space_group": "F-43m", "property": "magnetic ground state among collinear orders", "method": {"name": "r²SCAN", "program": "dft", "known_error": "On compounds of Ce, Yb and the actinides in our tests, it told rightly whether a magnet has a net moment or is an antiferromagnet in 29 of 41, and gave moments to 30 of 43 that have no magnetic order."}, "notes": ["The moments are spins alone, and a site's is that within a sphere whose radius is about 0.4 of its atom's shortest bond.", "The values with spin–orbit coupling rest on a further run, with no atom moved and the spins started along c. All the others leave it out.", "A partly filled 5f shell has several states in r²SCAN, and a calculation can end in one that is up to 0.1 eV per atom above the lowest, with another gap and another ranking of the magnetic orders. In our tests, r²SCAN's volumes for metals with moments on uranium ran from 4% too small to 7% too large.", "The moments on uranium are the spins alone, without the orbital moment, which opposes the spin and is usually as large or larger. The real moments on uranium, and their order, may be quite different, and in many such metals they vanish.", "DFT can miss strong correlation in the 5f bands of uranium, so the real states at the Fermi level may be quite different.", "r²SCAN can give a metal moments that are too large, or that the real one lacks, and can choose the wrong order."], "caution": "Some of these results are doubtful; see the notes after them.", "values": {"magnetic_order": "antiferromagnetic", "kind_of_order_is_decided_in_this_method": true, "net_moment_μB_per_formula_unit": 0.0, "site_moments_μB": {"U": [1.93, -1.93]}, "with_spin_orbit": {"sizes_of_spin_moments_μB": {"U": 1.77}}, "without_it_on_the_same_k_points": {"sizes_of_spin_moments_μB": {"U": 1.93}}, "list_of_orders_from_another_structure_or_filling": [{"order": "the ground state's order (spins opposed in 2/3 of the U–U pairs at 4.64 Å and 1/3 at 6.56 Å)", "energy_meV_per_magnetic_atom": -171}, {"order": "spins opposed in half of the U–U pairs at 4.64 Å and all at 6.56 Å", "energy_meV_per_magnetic_atom": -143}, {"order": "spins opposed in 2/3 of the U–U pairs at 4.64 Å and none at 6.56 Å", "energy_meV_per_magnetic_atom": -99}, {"order": "parallel spins", "energy_meV_per_magnetic_atom": 0}]}, "structure": {"cell": {"a": 6.568}, "sites": [["U", "4a", 0, 0, 0], ["Rh", "4c", 0.25, 0.25, 0.25], ["Sb", "4b", 0.5, 0.5, 0.5]], "relaxed_in": "r²SCAN", "starting_structure": "a calculated one from the Materials Project"}, "ground_state": {"method": "r²SCAN", "program": "dft", "energy_above_hull_meV_per_atom": 0}, "notes_on_the_results": {"notes": ["By their coarse meshes of k-points, the list's energies can be several meV off.", "Spins are opposed in 2/3 of the U–U pairs at 4.64 Å and in 1/3 at 6.57 Å.", "This is the lowest state found from five collinear starts. The list's distances and energies, per U, are from rougher runs with fewer k-points, on the structure to which parallel spins first relaxed. With the two compared states relaxed and with the full k-points, this state lies 12.5 meV per U below parallel spins. The list leaves out the state without moments, which lies at +653.", "Parallel spins gain 160 meV per U by a distortion that changes the crystal's symmetry, to which an opposed order led, and the comparison allows for that. Much of that gain may come from another filling of the f orbitals, and not from the atoms' moves.", "In its magnetic order, a distortion strains the crystal by up to 0.6%, which is averaged out in the structure that is given.", "The list is from before parallel spins gained 160 meV per U, so its differences hold much of that gain, and aren't couplings of the spins.", "Spin–orbit coupling takes the ground state's density of states at the Fermi level from 0.23 to 0.00 per eV per atom."]}}